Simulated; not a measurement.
{"formula": "Zn5GaAl2", "space_group": "Immm", "property": "electric field gradients and quadrupole couplings", "method": {"name": "r²SCAN", "program": "dft", "known_error": "In our tests on 74 crystals, 83 quadrupole couplings of various elements lay typically 10% from the measured ones, and within 25% four times in five, though small ones can be far off."}, "notes": ["The gradients are for atoms at rest. Vzz is the tensor's principal value of largest size. A coupling is the size of eQVzz/h, for the isotope's tabulated quadrupole moment Q (Stone, IAEA, INDC(NDS)-0833, 2021). A site's number counts its element's sites in the structure's order."], "caution": "Some of these results are doubtful; see the notes after them.", "values": {"sites": {"Zn1": {"Vzz_1e21_V_per_m2": 1.89, "asymmetry": 0.11, "isotope": "67Zn", "quadrupole_coupling_size_MHz": 5.59, "highest_NQR_line_MHz": 1.67}, "Zn2": {"Vzz_1e21_V_per_m2": -1.95, "asymmetry": 0.88, "isotope": "67Zn", "quadrupole_coupling_size_MHz": 5.75, "highest_NQR_line_MHz": 1.55}, "Ga": {"Vzz_1e21_V_per_m2": -6.82, "asymmetry": 0.89, "isotope": "69Ga", "quadrupole_coupling_size_MHz": 28.2, "highest_NQR_line_MHz": 15.8}, "Al": {"Vzz_1e21_V_per_m2": 0.74, "asymmetry": 0.8, "Vzz_axis": "along a (towards a neighbouring Al)", "isotope": "27Al", "quadrupole_coupling_size_MHz": 2.63, "highest_NQR_line_MHz": 0.72}}}, "structure": {"cell": {"a": 2.949, "b": 8.568, "c": 10.041}, "sites": [["Zn", "2a", 0, 0, 0], ["Zn", "8l", 0, 0.2861, 0.3675], ["Ga", "2d", 0.5, 0, 0.5], ["Al", "4i", 0, 0, 0.2713]], "relaxed_in": "r²SCAN", "starting_structure": "a calculated one from the Alexandria database"}, "ground_state": {"method": "r²SCAN", "program": "dft", "energy_above_hull_meV_per_atom": 118, "magnetic_order": "none"}, "notes_on_the_results": {"notes": ["At Al, a coarser mesh of k-points changes the gradient by 6%.", "By Löwdin's projections, Al's p orbital along the axis of Vzz holds 0.81 electrons, and the two across it 1.05 each on average. These counts move charge from anions to cations, so they compare only between sites with like neighbours, and to about 0.03 electron. In our tests such counts followed large changes of a gradient, but not always those of about 10%.", "At Zn1, Zn2 and Ga, a coarser mesh of k-points may change the gradient by up to a quarter, or by 0.04 × 10²¹ V/m² where it is small.", "Where the asymmetry is near 1, Vzz's sign and axis say little."]}, "run_times": {"this_property": ["r²SCAN single point with electric field gradients, 2 runs (8 atoms): 8 s (1,536 k-points) and 17 s (3,024 k-points) on 16 vCPUs (AMD EPYC).", "r²SCAN single point (8 atoms, 768 k-points): 34 s on 4 vCPUs (Intel Xeon).", "Together these used 8.9 vCPU-minutes."]}}